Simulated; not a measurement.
{"series": "A molecule breaks one of a surface atom's bonds (the etchant: Br₂; the proton's relay: none; the atom's end groups: H; the atom's bonds to the solid: 3; the kind of bond: one to the solid)", "what_changes": "the surface and its site, and where an atom has unlike bonds the one that breaks", "about": "These values are gathered from the members' own records, and the series may have further members that aren't given here. A pair of members is compared in the methods that have both. The methods disagree on it if two put it in opposite orders, each by more than any stated margin, and it's otherwise too close to tell if one is within that margin. Signs are counted likewise. A percentage is null where the mean size is within the margin. Agreement between methods doesn't show that they're right.", "quantities": [{"quantity": "the barrier from the lowest earlier minimum on the surface to the saddle, in eV", "methods_and_checks": [{"for": ["Si(100)-(2×1), with one H on each dimer atom; site 1; (*Si)₂(*SiH)SiH; bond to *Si (a back bond)", "Si(100)-(2×1), with one H on each dimer atom; site 1; (*Si)₂(*SiH)SiH; bond to *SiH (a dimer bond)"], "about": "Plane-wave PAW DFT on slabs in the DFT code, with no zero-point terms. A learned potential proposed the structures, r²SCAN+rVV10 converged them, and any other method is a single point on those. Where 17 saddles from the same search were set against experiments, mostly for small molecules on silicon and metals, r²SCAN+rVV10's energy from the gas was off by 0.38 eV on average (70% of their mean size), and too low in 16. Against seven measured activation energies of eliminations from silanes, halodisilanes and germanes in the gas, r²SCAN+rVV10 with zero-point terms was off by 0.18 eV on average (8%), and missed our mark on the changes between like reactions (0.28 eV off, or about 100% of their mean size). On those molecules ωB97M-V (7%) and CCSD(T) (5%) met our marks. The highest step of one atom's removal didn't predict the measured activation energies of eight whole etches of Si and SiO₂, and missed our mark. Three of those, all by halogens or their atoms, had a stage for which no path to a stable product was found, and the other five were off by 0.8 eV on average (about 80%). RPBE has no dispersion term, so can put a state that dispersion binds, as it does a large adsorbed molecule, far too high. The methods' agreement is therefore also counted without it."}, {"for": ["Si(111), with one H on each top Si atom; site 1; (*Si)₃SiH; bond to *Si (a back bond)"], "about": "Plane-wave PAW DFT on slabs in the DFT code, with no zero-point terms. A learned potential proposed the structures, r²SCAN+rVV10 converged them, and any other method is a single point on those. Where 17 saddles from the same search were set against experiments, mostly for small molecules on silicon and metals, r²SCAN+rVV10's energy from the gas was off by 0.38 eV on average (70% of their mean size), and too low in 16. Against seven measured activation energies of eliminations from silanes, halodisilanes and germanes in the gas, r²SCAN+rVV10 with zero-point terms was off by 0.18 eV on average (8%), and missed our mark on the changes between like reactions (0.28 eV off, or about 100% of their mean size). On those molecules ωB97M-V (7%) and CCSD(T) (5%) met our marks. The highest step of one atom's removal didn't predict the measured activation energies of eight whole etches of Si and SiO₂, and missed our mark. Three of those, all by halogens or their atoms, had a stage for which no path to a stable product was found, and the other five were off by 0.8 eV on average (about 80%). RPBE has no dispersion term, so can put a state that dispersion binds, as it does a large adsorbed molecule, far too high. The methods' agreement is therefore also counted without it. A value “on a cluster” is a hybrid's on the slab, corrected to the named method on a cluster that is cut from it, and so isn't independent of that hybrid's."}], "members": [{"member": "Si(100)-(2×1), with one H on each dimer atom; site 1; (*Si)₂(*SiH)SiH; bond to *Si (a back bond)", "note": "No path was found. A search for the etchant's first reaction there has a record of its own."}, {"member": "Si(100)-(2×1), with one H on each dimer atom; site 1; (*Si)₂(*SiH)SiH; bond to *SiH (a dimer bond)", "note": "Its own record lists a doubt.", "r²SCAN+rVV10": 0.41, "HSE06-D3(BJ)": 0.55, "rev-vdW-DF2": 0.36, "RPBE": 0.42, "ωB97M-V": 0.78}, {"member": "Si(111), with one H on each top Si atom; site 1; (*Si)₃SiH; bond to *Si (a back bond)", "note": "Its own record lists a doubt. In its product one of the etchant's halogens bridges two atoms.", "r²SCAN+rVV10": 0.91, "HSE06-D3(BJ)": 1.04, "rev-vdW-DF2": 0.85, "RPBE": 1.09, "ωB97M-V on a cluster": 1.19}], "agreement": {"margin": 0.03, "all methods but RPBE and ωB97M-V on a cluster": {"on_each_member's_sign": {"agree": 2, "disagree": 0}, "on_each_pair's_order": {"agree": 1, "disagree": 0}}, "all methods": {"on_each_member's_sign": {"agree": 2, "disagree": 0}, "on_each_pair's_order": {"agree": 1, "disagree": 0}}, "HSE06-D3(BJ) against r²SCAN+rVV10": {"on_each_member's_sign": {"agree": 2, "disagree": 0}, "on_each_pair's_order": {"agree": 1, "disagree": 0}, "mean_difference": 0.135, "mean_absolute_difference_as_percent_of_the_mean_size": 20.5, "mean_absolute_difference_in_changes_between_members_as_percent_of_their_mean_size": 2.0}, "rev-vdW-DF2 against r²SCAN+rVV10": {"on_each_member's_sign": {"agree": 2, "disagree": 0}, "on_each_pair's_order": {"agree": 1, "disagree": 0}, "mean_difference": -0.055, "mean_absolute_difference_as_percent_of_the_mean_size": 8.3, "mean_absolute_difference_in_changes_between_members_as_percent_of_their_mean_size": 2.0}, "RPBE against r²SCAN+rVV10": {"on_each_member's_sign": {"agree": 2, "disagree": 0}, "on_each_pair's_order": {"agree": 1, "disagree": 0}, "mean_difference": 0.095, "mean_absolute_difference_as_percent_of_the_mean_size": 14.4, "mean_absolute_difference_in_changes_between_members_as_percent_of_their_mean_size": 34.0}}}, {"quantity": "the largest rise on the whole way from the reactants to the products, any desorption included, in eV", "methods_and_checks": [{"for": ["Si(100)-(2×1), with one H on each dimer atom; site 1; (*Si)₂(*SiH)SiH; bond to *Si (a back bond)", "Si(100)-(2×1), with one H on each dimer atom; site 1; (*Si)₂(*SiH)SiH; bond to *SiH (a dimer bond)"], "about": "Plane-wave PAW DFT on slabs in the DFT code, with no zero-point terms. A learned potential proposed the structures, r²SCAN+rVV10 converged them, and any other method is a single point on those. Where 17 saddles from the same search were set against experiments, mostly for small molecules on silicon and metals, r²SCAN+rVV10's energy from the gas was off by 0.38 eV on average (70% of their mean size), and too low in 16. Against seven measured activation energies of eliminations from silanes, halodisilanes and germanes in the gas, r²SCAN+rVV10 with zero-point terms was off by 0.18 eV on average (8%), and missed our mark on the changes between like reactions (0.28 eV off, or about 100% of their mean size). On those molecules ωB97M-V (7%) and CCSD(T) (5%) met our marks. The highest step of one atom's removal didn't predict the measured activation energies of eight whole etches of Si and SiO₂, and missed our mark. Three of those, all by halogens or their atoms, had a stage for which no path to a stable product was found, and the other five were off by 0.8 eV on average (about 80%). RPBE has no dispersion term, so can put a state that dispersion binds, as it does a large adsorbed molecule, far too high. The methods' agreement is therefore also counted without it."}, {"for": ["Si(111), with one H on each top Si atom; site 1; (*Si)₃SiH; bond to *Si (a back bond)"], "about": "Plane-wave PAW DFT on slabs in the DFT code, with no zero-point terms. A learned potential proposed the structures, r²SCAN+rVV10 converged them, and any other method is a single point on those. Where 17 saddles from the same search were set against experiments, mostly for small molecules on silicon and metals, r²SCAN+rVV10's energy from the gas was off by 0.38 eV on average (70% of their mean size), and too low in 16. Against seven measured activation energies of eliminations from silanes, halodisilanes and germanes in the gas, r²SCAN+rVV10 with zero-point terms was off by 0.18 eV on average (8%), and missed our mark on the changes between like reactions (0.28 eV off, or about 100% of their mean size). On those molecules ωB97M-V (7%) and CCSD(T) (5%) met our marks. The highest step of one atom's removal didn't predict the measured activation energies of eight whole etches of Si and SiO₂, and missed our mark. Three of those, all by halogens or their atoms, had a stage for which no path to a stable product was found, and the other five were off by 0.8 eV on average (about 80%). RPBE has no dispersion term, so can put a state that dispersion binds, as it does a large adsorbed molecule, far too high. The methods' agreement is therefore also counted without it. A value “on a cluster” is a hybrid's on the slab, corrected to the named method on a cluster that is cut from it, and so isn't independent of that hybrid's."}], "members": [{"member": "Si(100)-(2×1), with one H on each dimer atom; site 1; (*Si)₂(*SiH)SiH; bond to *Si (a back bond)", "note": "No path was found. A search for the etchant's first reaction there has a record of its own."}, {"member": "Si(100)-(2×1), with one H on each dimer atom; site 1; (*Si)₂(*SiH)SiH; bond to *SiH (a dimer bond)", "note": "Its own record lists a doubt.", "r²SCAN+rVV10": 0.41, "HSE06-D3(BJ)": 0.55, "rev-vdW-DF2": 0.36, "RPBE": 0.5, "ωB97M-V": 0.78}, {"member": "Si(111), with one H on each top Si atom; site 1; (*Si)₃SiH; bond to *Si (a back bond)", "note": "Its own record lists a doubt. In its product one of the etchant's halogens bridges two atoms.", "r²SCAN+rVV10": 0.91, "HSE06-D3(BJ)": 1.04, "rev-vdW-DF2": 0.85, "RPBE": 1.32, "ωB97M-V on a cluster": 1.19}], "agreement": {"margin": 0.03, "all methods but RPBE and ωB97M-V on a cluster": {"on_each_member's_sign": {"agree": 2, "disagree": 0}, "on_each_pair's_order": {"agree": 1, "disagree": 0}}, "all methods": {"on_each_member's_sign": {"agree": 2, "disagree": 0}, "on_each_pair's_order": {"agree": 1, "disagree": 0}}, "HSE06-D3(BJ) against r²SCAN+rVV10": {"on_each_member's_sign": {"agree": 2, "disagree": 0}, "on_each_pair's_order": {"agree": 1, "disagree": 0}, "mean_difference": 0.135, "mean_absolute_difference_as_percent_of_the_mean_size": 20.5, "mean_absolute_difference_in_changes_between_members_as_percent_of_their_mean_size": 2.0}, "rev-vdW-DF2 against r²SCAN+rVV10": {"on_each_member's_sign": {"agree": 2, "disagree": 0}, "on_each_pair's_order": {"agree": 1, "disagree": 0}, "mean_difference": -0.055, "mean_absolute_difference_as_percent_of_the_mean_size": 8.3, "mean_absolute_difference_in_changes_between_members_as_percent_of_their_mean_size": 2.0}, "RPBE against r²SCAN+rVV10": {"on_each_member's_sign": {"agree": 2, "disagree": 0}, "on_each_pair's_order": {"agree": 1, "disagree": 0}, "mean_difference": 0.25, "mean_absolute_difference_as_percent_of_the_mean_size": 37.9, "mean_absolute_difference_in_changes_between_members_as_percent_of_their_mean_size": 64.0}}}, {"quantity": "the saddle's energy from the gas, in eV", "methods_and_checks": [{"for": ["Si(100)-(2×1), with one H on each dimer atom; site 1; (*Si)₂(*SiH)SiH; bond to *Si (a back bond)", "Si(100)-(2×1), with one H on each dimer atom; site 1; (*Si)₂(*SiH)SiH; bond to *SiH (a dimer bond)"], "about": "Plane-wave PAW DFT on slabs in the DFT code, with no zero-point terms. A learned potential proposed the structures, r²SCAN+rVV10 converged them, and any other method is a single point on those. Where 17 saddles from the same search were set against experiments, mostly for small molecules on silicon and metals, r²SCAN+rVV10's energy from the gas was off by 0.38 eV on average (70% of their mean size), and too low in 16. Against seven measured activation energies of eliminations from silanes, halodisilanes and germanes in the gas, r²SCAN+rVV10 with zero-point terms was off by 0.18 eV on average (8%), and missed our mark on the changes between like reactions (0.28 eV off, or about 100% of their mean size). On those molecules ωB97M-V (7%) and CCSD(T) (5%) met our marks. The highest step of one atom's removal didn't predict the measured activation energies of eight whole etches of Si and SiO₂, and missed our mark. Three of those, all by halogens or their atoms, had a stage for which no path to a stable product was found, and the other five were off by 0.8 eV on average (about 80%). RPBE has no dispersion term, so can put a state that dispersion binds, as it does a large adsorbed molecule, far too high. The methods' agreement is therefore also counted without it."}, {"for": ["Si(111), with one H on each top Si atom; site 1; (*Si)₃SiH; bond to *Si (a back bond)"], "about": "Plane-wave PAW DFT on slabs in the DFT code, with no zero-point terms. A learned potential proposed the structures, r²SCAN+rVV10 converged them, and any other method is a single point on those. Where 17 saddles from the same search were set against experiments, mostly for small molecules on silicon and metals, r²SCAN+rVV10's energy from the gas was off by 0.38 eV on average (70% of their mean size), and too low in 16. Against seven measured activation energies of eliminations from silanes, halodisilanes and germanes in the gas, r²SCAN+rVV10 with zero-point terms was off by 0.18 eV on average (8%), and missed our mark on the changes between like reactions (0.28 eV off, or about 100% of their mean size). On those molecules ωB97M-V (7%) and CCSD(T) (5%) met our marks. The highest step of one atom's removal didn't predict the measured activation energies of eight whole etches of Si and SiO₂, and missed our mark. Three of those, all by halogens or their atoms, had a stage for which no path to a stable product was found, and the other five were off by 0.8 eV on average (about 80%). RPBE has no dispersion term, so can put a state that dispersion binds, as it does a large adsorbed molecule, far too high. The methods' agreement is therefore also counted without it. A value “on a cluster” is a hybrid's on the slab, corrected to the named method on a cluster that is cut from it, and so isn't independent of that hybrid's."}], "members": [{"member": "Si(100)-(2×1), with one H on each dimer atom; site 1; (*Si)₂(*SiH)SiH; bond to *Si (a back bond)", "note": "No path was found. A search for the etchant's first reaction there has a record of its own."}, {"member": "Si(100)-(2×1), with one H on each dimer atom; site 1; (*Si)₂(*SiH)SiH; bond to *SiH (a dimer bond)", "note": "Its own record lists a doubt.", "r²SCAN+rVV10": 0.04, "HSE06-D3(BJ)": 0.12, "rev-vdW-DF2": -0.03, "RPBE": 0.5, "ωB97M-V": 0.57}, {"member": "Si(111), with one H on each top Si atom; site 1; (*Si)₃SiH; bond to *Si (a back bond)", "note": "Its own record lists a doubt. In its product one of the etchant's halogens bridges two atoms.", "r²SCAN+rVV10": 0.61, "HSE06-D3(BJ)": 0.68, "rev-vdW-DF2": 0.53, "RPBE": 1.19, "ωB97M-V on a cluster": 1.01}], "agreement": {"margin": 0.03, "all methods but RPBE and ωB97M-V on a cluster": {"on_each_member's_sign": {"agree": 1, "disagree": 0, "too_close_to_tell": 1}, "on_each_pair's_order": {"agree": 1, "disagree": 0}}, "all methods": {"on_each_member's_sign": {"agree": 1, "disagree": 0, "too_close_to_tell": 1}, "on_each_pair's_order": {"agree": 1, "disagree": 0}}, "HSE06-D3(BJ) against r²SCAN+rVV10": {"on_each_member's_sign": {"agree": 2, "disagree": 0}, "on_each_pair's_order": {"agree": 1, "disagree": 0}, "mean_difference": 0.075, "mean_absolute_difference_as_percent_of_the_mean_size": 23.1, "mean_absolute_difference_in_changes_between_members_as_percent_of_their_mean_size": 1.8}, "rev-vdW-DF2 against r²SCAN+rVV10": {"on_each_member's_sign": {"agree": 1, "disagree": 0, "too_close_to_tell": 1}, "on_each_pair's_order": {"agree": 1, "disagree": 0}, "mean_difference": -0.075, "mean_absolute_difference_as_percent_of_the_mean_size": 23.1, "mean_absolute_difference_in_changes_between_members_as_percent_of_their_mean_size": 1.8}, "RPBE against r²SCAN+rVV10": {"on_each_member's_sign": {"agree": 2, "disagree": 0}, "on_each_pair's_order": {"agree": 1, "disagree": 0}, "mean_difference": 0.52, "mean_absolute_difference_as_percent_of_the_mean_size": 160.0, "mean_absolute_difference_in_changes_between_members_as_percent_of_their_mean_size": 21.1}}}, {"quantity": "the adsorption energy, in eV", "methods_and_checks": [{"for": ["Si(100)-(2×1), with one H on each dimer atom; site 1; (*Si)₂(*SiH)SiH; bond to *Si (a back bond)", "Si(100)-(2×1), with one H on each dimer atom; site 1; (*Si)₂(*SiH)SiH; bond to *SiH (a dimer bond)"], "about": "Plane-wave PAW DFT on slabs in the DFT code, with no zero-point terms. A learned potential proposed the structures, r²SCAN+rVV10 converged them, and any other method is a single point on those. Where 17 saddles from the same search were set against experiments, mostly for small molecules on silicon and metals, r²SCAN+rVV10's energy from the gas was off by 0.38 eV on average (70% of their mean size), and too low in 16. Against seven measured activation energies of eliminations from silanes, halodisilanes and germanes in the gas, r²SCAN+rVV10 with zero-point terms was off by 0.18 eV on average (8%), and missed our mark on the changes between like reactions (0.28 eV off, or about 100% of their mean size). On those molecules ωB97M-V (7%) and CCSD(T) (5%) met our marks. The highest step of one atom's removal didn't predict the measured activation energies of eight whole etches of Si and SiO₂, and missed our mark. Three of those, all by halogens or their atoms, had a stage for which no path to a stable product was found, and the other five were off by 0.8 eV on average (about 80%). RPBE has no dispersion term, so can put a state that dispersion binds, as it does a large adsorbed molecule, far too high. The methods' agreement is therefore also counted without it."}, {"for": ["Si(111), with one H on each top Si atom; site 1; (*Si)₃SiH; bond to *Si (a back bond)"], "about": "Plane-wave PAW DFT on slabs in the DFT code, with no zero-point terms. A learned potential proposed the structures, r²SCAN+rVV10 converged them, and any other method is a single point on those. Where 17 saddles from the same search were set against experiments, mostly for small molecules on silicon and metals, r²SCAN+rVV10's energy from the gas was off by 0.38 eV on average (70% of their mean size), and too low in 16. Against seven measured activation energies of eliminations from silanes, halodisilanes and germanes in the gas, r²SCAN+rVV10 with zero-point terms was off by 0.18 eV on average (8%), and missed our mark on the changes between like reactions (0.28 eV off, or about 100% of their mean size). On those molecules ωB97M-V (7%) and CCSD(T) (5%) met our marks. The highest step of one atom's removal didn't predict the measured activation energies of eight whole etches of Si and SiO₂, and missed our mark. Three of those, all by halogens or their atoms, had a stage for which no path to a stable product was found, and the other five were off by 0.8 eV on average (about 80%). RPBE has no dispersion term, so can put a state that dispersion binds, as it does a large adsorbed molecule, far too high. The methods' agreement is therefore also counted without it. A value “on a cluster” is a hybrid's on the slab, corrected to the named method on a cluster that is cut from it, and so isn't independent of that hybrid's."}], "members": [{"member": "Si(100)-(2×1), with one H on each dimer atom; site 1; (*Si)₂(*SiH)SiH; bond to *Si (a back bond)", "note": "Its own record lists a doubt. A search for the etchant's first reaction there has a record of its own.", "r²SCAN+rVV10": -0.36, "HSE06-D3(BJ)": -0.43, "rev-vdW-DF2": -0.39, "RPBE": 0.08, "ωB97M-V": -0.21}, {"member": "Si(100)-(2×1), with one H on each dimer atom; site 1; (*Si)₂(*SiH)SiH; bond to *SiH (a dimer bond)", "note": "Its own record lists a doubt.", "r²SCAN+rVV10": -0.36, "HSE06-D3(BJ)": -0.43, "rev-vdW-DF2": -0.39, "RPBE": 0.08, "ωB97M-V": -0.22}, {"member": "Si(111), with one H on each top Si atom; site 1; (*Si)₃SiH; bond to *Si (a back bond)", "note": "Its own record lists a doubt. In its product one of the etchant's halogens bridges two atoms.", "r²SCAN+rVV10": -0.3, "HSE06-D3(BJ)": -0.35, "rev-vdW-DF2": -0.32, "RPBE": 0.1, "ωB97M-V on a cluster": -0.18}], "agreement": {"margin": 0.03, "all methods but RPBE and ωB97M-V on a cluster": {"on_each_member's_sign": {"agree": 3, "disagree": 0}, "on_each_pair's_order": {"agree": 2, "disagree": 0, "too_close_to_tell": 1}}, "all methods": {"on_each_member's_sign": {"agree": 0, "disagree": 3}, "on_each_pair's_order": {"agree": 0, "disagree": 0, "too_close_to_tell": 3}}, "HSE06-D3(BJ) against r²SCAN+rVV10": {"on_each_member's_sign": {"agree": 3, "disagree": 0}, "on_each_pair's_order": {"agree": 2, "disagree": 0, "too_close_to_tell": 1}, "mean_difference": -0.0633, "mean_absolute_difference_as_percent_of_the_mean_size": 18.6, "mean_absolute_difference_in_changes_between_members_as_percent_of_their_mean_size": 33.3}, "rev-vdW-DF2 against r²SCAN+rVV10": {"on_each_member's_sign": {"agree": 3, "disagree": 0}, "on_each_pair's_order": {"agree": 2, "disagree": 0, "too_close_to_tell": 1}, "mean_difference": -0.0267, "mean_absolute_difference_as_percent_of_the_mean_size": 7.8, "mean_absolute_difference_in_changes_between_members_as_percent_of_their_mean_size": 16.7}, "ωB97M-V against r²SCAN+rVV10": {"on_each_member's_sign": {"agree": 2, "disagree": 0}, "on_each_pair's_order": {"agree": 0, "disagree": 0, "too_close_to_tell": 1}, "mean_difference": 0.145, "mean_absolute_difference_as_percent_of_the_mean_size": 40.3, "mean_absolute_difference_in_changes_between_members_as_percent_of_their_mean_size": null}, "RPBE against r²SCAN+rVV10": {"on_each_member's_sign": {"agree": 0, "disagree": 3}, "on_each_pair's_order": {"agree": 0, "disagree": 0, "too_close_to_tell": 3}, "mean_difference": 0.427, "mean_absolute_difference_as_percent_of_the_mean_size": 125.5, "mean_absolute_difference_in_changes_between_members_as_percent_of_their_mean_size": 66.7}}}, {"quantity": "the reaction energy, in eV", "methods_and_checks": [{"for": ["Si(100)-(2×1), with one H on each dimer atom; site 1; (*Si)₂(*SiH)SiH; bond to *Si (a back bond)", "Si(100)-(2×1), with one H on each dimer atom; site 1; (*Si)₂(*SiH)SiH; bond to *SiH (a dimer bond)"], "about": "Plane-wave PAW DFT on slabs in the DFT code, with no zero-point terms. A learned potential proposed the structures, r²SCAN+rVV10 converged them, and any other method is a single point on those. Where 17 saddles from the same search were set against experiments, mostly for small molecules on silicon and metals, r²SCAN+rVV10's energy from the gas was off by 0.38 eV on average (70% of their mean size), and too low in 16. Against seven measured activation energies of eliminations from silanes, halodisilanes and germanes in the gas, r²SCAN+rVV10 with zero-point terms was off by 0.18 eV on average (8%), and missed our mark on the changes between like reactions (0.28 eV off, or about 100% of their mean size). On those molecules ωB97M-V (7%) and CCSD(T) (5%) met our marks. The highest step of one atom's removal didn't predict the measured activation energies of eight whole etches of Si and SiO₂, and missed our mark. Three of those, all by halogens or their atoms, had a stage for which no path to a stable product was found, and the other five were off by 0.8 eV on average (about 80%). RPBE has no dispersion term, so can put a state that dispersion binds, as it does a large adsorbed molecule, far too high. The methods' agreement is therefore also counted without it."}, {"for": ["Si(111), with one H on each top Si atom; site 1; (*Si)₃SiH; bond to *Si (a back bond)"], "about": "Plane-wave PAW DFT on slabs in the DFT code, with no zero-point terms. A learned potential proposed the structures, r²SCAN+rVV10 converged them, and any other method is a single point on those. Where 17 saddles from the same search were set against experiments, mostly for small molecules on silicon and metals, r²SCAN+rVV10's energy from the gas was off by 0.38 eV on average (70% of their mean size), and too low in 16. Against seven measured activation energies of eliminations from silanes, halodisilanes and germanes in the gas, r²SCAN+rVV10 with zero-point terms was off by 0.18 eV on average (8%), and missed our mark on the changes between like reactions (0.28 eV off, or about 100% of their mean size). On those molecules ωB97M-V (7%) and CCSD(T) (5%) met our marks. The highest step of one atom's removal didn't predict the measured activation energies of eight whole etches of Si and SiO₂, and missed our mark. Three of those, all by halogens or their atoms, had a stage for which no path to a stable product was found, and the other five were off by 0.8 eV on average (about 80%). RPBE has no dispersion term, so can put a state that dispersion binds, as it does a large adsorbed molecule, far too high. The methods' agreement is therefore also counted without it. A value “on a cluster” is a hybrid's on the slab, corrected to the named method on a cluster that is cut from it, and so isn't independent of that hybrid's."}], "members": [{"member": "Si(100)-(2×1), with one H on each dimer atom; site 1; (*Si)₂(*SiH)SiH; bond to *Si (a back bond)", "note": "Its own record lists a doubt. A search for the etchant's first reaction there has a record of its own. It's to the lowest product found. The first search's product gives -1.18 eV in r²SCAN+rVV10.", "r²SCAN+rVV10": -1.31, "HSE06-D3(BJ)": -1.42, "rev-vdW-DF2": -1.21, "RPBE": -0.31, "ωB97M-V": -1.44}, {"member": "Si(100)-(2×1), with one H on each dimer atom; site 1; (*Si)₂(*SiH)SiH; bond to *SiH (a dimer bond)", "note": "Its own record lists a doubt. It's to the lowest product found. The path's own is -2.66 eV in r²SCAN+rVV10. ", "r²SCAN+rVV10": -2.86, "HSE06-D3(BJ)": -2.97, "rev-vdW-DF2": -2.63, "RPBE": -1.92, "ωB97M-V": -2.97}, {"member": "Si(111), with one H on each top Si atom; site 1; (*Si)₃SiH; bond to *Si (a back bond)", "note": "Other bonds changed too, so its value isn't this step's. In its product one of the etchant's halogens bridges two atoms."}], "agreement": {"margin": 0.03, "all methods but RPBE": {"on_each_member's_sign": {"agree": 2, "disagree": 0}, "on_each_pair's_order": {"agree": 1, "disagree": 0}}, "all methods": {"on_each_member's_sign": {"agree": 2, "disagree": 0}, "on_each_pair's_order": {"agree": 1, "disagree": 0}}, "HSE06-D3(BJ) against r²SCAN+rVV10": {"on_each_member's_sign": {"agree": 2, "disagree": 0}, "on_each_pair's_order": {"agree": 1, "disagree": 0}, "mean_difference": -0.11, "mean_absolute_difference_as_percent_of_the_mean_size": 5.3, "mean_absolute_difference_in_changes_between_members_as_percent_of_their_mean_size": 0.0}, "rev-vdW-DF2 against r²SCAN+rVV10": {"on_each_member's_sign": {"agree": 2, "disagree": 0}, "on_each_pair's_order": {"agree": 1, "disagree": 0}, "mean_difference": 0.165, "mean_absolute_difference_as_percent_of_the_mean_size": 7.9, "mean_absolute_difference_in_changes_between_members_as_percent_of_their_mean_size": 8.4}, "ωB97M-V against r²SCAN+rVV10": {"on_each_member's_sign": {"agree": 2, "disagree": 0}, "on_each_pair's_order": {"agree": 1, "disagree": 0}, "mean_difference": -0.12, "mean_absolute_difference_as_percent_of_the_mean_size": 5.8, "mean_absolute_difference_in_changes_between_members_as_percent_of_their_mean_size": 1.3}, "RPBE against r²SCAN+rVV10": {"on_each_member's_sign": {"agree": 2, "disagree": 0}, "on_each_pair's_order": {"agree": 1, "disagree": 0}, "mean_difference": 0.97, "mean_absolute_difference_as_percent_of_the_mean_size": 46.5, "mean_absolute_difference_in_changes_between_members_as_percent_of_their_mean_size": 3.9}}}]}